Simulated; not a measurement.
{"formula": "Ca2Pd2ZnAl", "space_group": "Ibam", "property": "optical response and colour of a metal", "method": {"name": "r²SCAN", "program": "dft", "known_error": "In our tests on 21 metals, its reflectance near 633 nm missed the measured one by 4 percentage points in the median, but by 19 to 28 in copper, TiN and AuAl₂, and in an earlier test by 38 in VN."}, "notes": ["The spectrum is that of independent particles, without local fields or spin–orbit coupling. The free electrons' damping isn't calculated, but taken as 0.1 eV. The transitions between bands are smeared by 0.1 eV, and their lifetimes, which would smooth peaks and dips, are left out.", "A reflectance is a flat surface's at normal incidence, and the colour is that of its mirror reflection in daylight. They and ε are means over polarisations. The film is free-standing and has that mean ε, and the sunlight is AM1.5G. The sphere is far smaller than the wavelength, and a value for a range is a mean over photon energy.", "The lowest plasmon is taken as the first energy at which ε₁ rises through zero with an ε₂ under 2, or under 5 if that zero is sharp. The strongest peak of energy loss can lie far higher. Over 8 eV ε₁ often grazes zero, so the plasmon can be many eV wide, and another zero could have counted. Its energy hasn't been tested against measurement."], "structure": {"cell": {"a": 5.941, "b": 14.279, "c": 5.982}, "sites": [["Ca", "8j", 0.2424, 0.1714, 0], ["Pd", "8j", 0.2381, 0.3985, 0], ["Zn", "4a", 0, 0, 0.25], ["Al", "4b", 0.5, 0, 0.25]], "relaxed_in": "r²SCAN", "starting_structure": "a calculated one from the Alexandria database"}, "values": {"unscreened_plasma_energy_of_free_electrons_eV": 4.55, "least_unscreened_plasma_energy_over_polarisations_eV": 2.6, "polarisation_of_plasmon_and_onset": "along a", "lowest_plasmon_eV": 11.15, "interband_onset_eV": null, "reflectance_percent": {"450 nm": 59, "550 nm": 74, "633 nm": 76, "650 nm": 77}, "permittivity_at_633_nm": {"ε1": -10, "ε2": 13}, "interband_ε2": {"0.5 eV": 83, "0.75 eV": 52, "1 eV": 35, "1.25 eV": 22, "1.5 eV": 15, "2 eV": 13, "3 eV": 4.6, "5 eV": 4.1}, "plasmonic_quality_−ε1/ε2_at_633_nm": 0.79, "colour_CIELAB": {"L*": 89, "a*": -3, "b*": 13, "C*": 13}, "sunlight_absorbed_by_an_opaque_piece_percent": 27, "daylight_through_a_10_nm_film_percent": 38, "width_of_hyperbolic_range_eV": 0.0, "absorption_of_a_small_sphere_in_water_um2_per_um3": {"400 to 700 nm": 37, "700 to 1350 nm": 2.9}, "mean_interband_ε2_from_800_to_2500_nm": 38}, "ground_state": {"method": "r²SCAN", "program": "dft", "energy_above_hull_meV_per_atom": 55, "magnetic_order": "none"}, "notes_on_the_results": {"notes": ["The free electrons' plasma energy is 4.55 eV (5.3 along a, 2.6 along b and 5.2 along c). The plasmon is given for light polarised along a, where the crystal conducts best. That polarisation's ε₁ first rises through zero at 7.34 eV, but with an ε₂ of 2.2 that is too damped to count as a plasmon. With such a loss a zero counts only if its width is under a fifth of its energy, and this one's width is more than that energy. The lowest zero that is sharp, or has little loss, is the plasmon at 11.15 eV. By axis, the lowest plasmons are: none under 8 eV (a zero at 7.34 eV is too damped) along a, 7.76 eV (a zero at 0.36 eV is too damped) along b and none under 8 eV (a zero at 7.51 eV is too damped) along c.", "Up to 8 eV, the mean ε₂ of the transitions between bands has a local peak of 5.9 at 3.4 eV. For light polarised along a, the ε₂ of the transitions between bands is already over 1 at 0.3 eV, the lowest energy that is looked at, so no onset is given. A clear window, in which it stays under 1 just above the plasmon, is looked for only where the plasmon lies under 5 eV.", "At 633 nm, by axis, ε is −13 + 5.3i along a, −5.9 + 29i along b and −13 + 4.6i along c. Depending on the polarisation, it reflects 82% along a, 63% along b and 84% along c, a contrast of 20 points by the unrounded values.", "Between 0.5 and 5 eV, a small sphere of it in water absorbs with its most prominent peak at 2.86 eV, where its cross-section for each volume is 73 μm² per μm³ and ε is −3.0 + 3.4i for the polarisation that absorbs most. By 5 eV that cross-section has risen further, to 89. The sphere's plasmon needs ε₁ near −3.5 and a small ε₂.", "From 0.74 eV to 1.37 eV, ε₁ is negative for one polarisation and positive for another, and that is the widest of several such stretches. But to count as hyperbolic it has to be larger in size than ε₂ in both, and no such range is 0.05 eV wide. Within that stretch it comes nearest at 0.96 eV, where ε is −56 + 43i along a, 12 + 32i along b and −61 + 42i along c."]}, "run_times": {"this_property": ["r²SCAN single point with independent-particle optics (12 atoms, 243 k-points, 186 bands, k·p interpolation between the k-points): 2.8 min on 4 vCPUs (AMD EPYC)."]}}